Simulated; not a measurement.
{"formula": "Cu3Ni(OH)6Cl2", "space_group": "R-3m", "property": "dielectric response", "method": {"name": "r²SCAN+U (U = 2.4 eV on Ni) finite displacements for the vibrations and the Born charges, by forces and Berry phases, and HSE06 perturbation theory for the electronic permittivity, at 0 K, in its magnetic order and averaged over that order's domains", "program": "dft", "known_error": "In our tests of this method on magnetic insulators in which HSE06 gave a value, most of them with a U, the electronic permittivity was typically 5% from the measured one (12 crystals, whose mean errors reached 10%), and the static one typically 7% (15, many measured at room temperature, whose mean errors reached 21%), but no tested crystal was molecular or hydrogen-bonded."}, "notes": ["Perturbation theory here doesn't take r²SCAN with spin, so the electronic permittivity is HSE06's, on the same structure.", "Harmonic stretches of bonds to H lie several per cent above the real ones.", "Any group that turns in the real crystal, and would add to the static permittivity, is held here in one orientation.", "The indices and the reflectance, at normal incidence, hold well below the gap and above the vibrations, and the polarisability is by Clausius and Mossotti's relation. A single permittivity is a mean over directions, and the single index and the reflectance follow from the mean electronic permittivity. The principal indices are listed lowest first, and the birefringence is their spread.", "Tensors have x along a and y in the plane of a and b, and a Born tensor is that of the atom at its site's listed position, with a row for each direction of the field.", "The listed frequencies are harmonic, at Γ and transverse, with each degenerate set given once. Stability away from Γ wasn't calculated.", "The remaining notes are on the crystal's structure and ground state.", "r²SCAN+U can choose the wrong magnetic order, or give one to a crystal that really has none."], "caution": "Some of these results are doubtful; see the notes after them.", "structure": {"cell": {"a": 6.879, "c": 13.688}, "sites": [["Cu", "9d", 0.5, 0, 0.5], ["Ni", "3a", 0, 0, 0], ["O", "18h", 0.1254, 0.8746, 0.1057], ["H", "18h", 0.1332, 0.8668, 0.5905], ["Cl", "6c", 0, 0, 0.3121]], "relaxed_in": "r²SCAN+U (U = 2.4 eV on Ni)", "starting_structure": "a calculated one from the Materials Project"}, "values": {"static_permittivity": 6.46, "electronic_permittivity": 3.27, "ionic_permittivity": 3.19, "refractive_index": 1.81, "principal_refractive_indices": [1.793, 1.814, 1.814], "birefringence": 0.021, "reflectance_below_the_gap": 0.083, "electronic_polarisability_Å3_per_formula_unit": 19.2, "static_permittivity_tensor": [[6.12, 0, 0], [0, 6.12, 0], [0, 0, 7.13]], "electronic_permittivity_tensor": [[3.29, 0, 0], [0, 3.29, 0], [0, 0, 3.22]], "born_charges_e": [{"site": "Cu", "mean": 1.91, "tensor": [[1.8, 0, 0], [0, 2.22, -0.52], [0, -0.25, 1.71]]}, {"site": "Ni", "mean": 1.9, "tensor": [[1.56, 0, 0], [0, 1.56, 0], [0, 0, 2.58]]}, {"site": "O", "mean": -1.39, "tensor": [[-1.37, -0.05, 0.13], [-0.05, -1.43, -0.07], [0.3, -0.17, -1.38]]}, {"site": "H", "mean": 0.57, "tensor": [[0.77, -0.37, -0.4], [-0.37, 0.34, 0.23], [-0.51, 0.3, 0.61]]}, {"site": "Cl", "mean": -1.35, "tensor": [[-1.24, 0, 0], [0, -1.24, 0], [0, 0, -1.56]]}], "infrared_active_frequencies_cm-1": [106, 114, 155, 179, 190, 227, 315, 359, 397, 469, 491, 509, 799, 819, 984, 3437, 3480], "permittivity_that_each_adds": [0.0, 1.14, 0.93, 0.0, 0.14, 0.04, 0.0, 0.15, 0.23, 0.29, 0.04, 0.0, 0.11, 0.0, 0.03, 0.06, 0.03], "other_optical_frequencies_cm-1": [122, 124, 142, 284, 288, 371, 402, 441, 463, 508, 766, 919, 920, 963, 984, 3439, 3490], "highest_polar_longitudinal_frequency_cm-1": 3526}, "ground_state": {"method": "r²SCAN+U", "program": "dft", "energy_above_hull_meV_per_atom": 0, "magnetic_order": "antiferromagnetic", "kind_of_order_is_decided_in_this_method": false}, "notes_on_the_results": {"notes": ["Of the 3.19 that the ions add to the mean permittivity, 1.14 comes from the vibration at 114 cm⁻¹ (kinetic energy 62% Cl and 24% Cu), 0.93 from that at 155 cm⁻¹ (66% Cl and 33% Cu) and 0.29 from that at 469 cm⁻¹ (70% O and 21% Cu). The polar vibrations' mean frequency, weighted by what each adds and taken over inverse squares, is 154 cm⁻¹.", "The lowest optical vibration's kinetic energy is 79% Cu and 13% Ni, and the highest one's 94% H.", "Where the gap without exact exchange is narrow or closed, as it is here, HSE06's electronic permittivity can be far off.", "The structure's symmetry forbids piezoelectricity.", "For comparison, the crystal was relaxed again and calculated wholly in PBEsol, with a U of 7 eV on Cu and 6.2 eV on Ni. Its volume there is 1.1% smaller. Its gap on the k-mesh is then 1.74 eV. That gives a mean electronic permittivity of 3.92 and a static one of 7.27, with the lowest vibration at 98 cm⁻¹. That relaxation, and any run in PBEsol with phonons or Berry phases, count in this record's times, but not in its values.", "The remaining notes are on the crystal's structure and ground state.", "The magnetic order is undecided, since the lowest states are too close to rank with confidence.", "A non-collinear magnetic order, of which none was calculated, is likely to be lower.", "In its magnetic order, a distortion shifts atoms by up to 0.02 Å, which is averaged out in the structure that is given.", "The crystal has moments on Cu, which has no U, and in our tests on such compounds the gap in r²SCAN+U was typically a third of HSE06's."]}, "run_times": {"this_property": ["r²SCAN+U finite-difference Γ-point phonons with their ground state (36 atoms, 60 k-points, spin-polarised): 28 min on 16 vCPUs (AMD EPYC).", "r²SCAN+U single point with Berry-phase polarisation, 55 runs (36 atoms, 144 k-points, spin-polarised): 32 s to 2.3 min each on 16 vCPUs, summing to 93 min.", "HSE06 single point (36 atoms, 24 k-points, spin-polarised): 71 s on 16 vCPUs (AMD EPYC).", "HSE06 DFPT permittivity and Born charges with their ground state (36 atoms, 24 k-points, further k-points of its own for the field's response, spin-polarised): 7.9 min on 32 vCPUs (AMD EPYC).", "PBEsol+U single point, 2 runs (36 atoms, 24 k-points, spin-polarised): 19 to 26 s each on 4 vCPUs (AMD EPYC).", "PBEsol+U single point (36 atoms, 96 k-points, spin-polarised): 28 s on 16 vCPUs (AMD EPYC).", "PBEsol+U search for the lowest filling of the orbitals (36 atoms, 12 k-points, spin-polarised, light settings): 59 s on 4 vCPUs (AMD EPYC).", "PBEsol+U relaxation (36 atoms, 24 k-points, spin-polarised, 6 steps): 19 s on 16 vCPUs (AMD EPYC).", "PBEsol+U single point with band energies, 2 runs (36 atoms, 96 k-points, spin-polarised): 42 s (bands at 34 k-points) and 63 s (bands at 86 k-points) on 16 vCPUs.", "PBEsol+U DFPT Γ-point phonons, permittivity and Born charges with their ground state (36 atoms, 40 k-points, further k-points of its own for the field's response, spin-polarised): 5.3 min on 16 vCPUs (AMD EPYC).", "Together these used 39 vCPU-hours."]}}